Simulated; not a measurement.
{"formula": "Ba6Ca6Mg(CO3)13", "space_group": "R3", "property": "electric field gradients and quadrupole couplings", "method": {"name": "r²SCAN", "program": "dft", "known_error": "In our tests on 74 crystals, 83 quadrupole couplings of various elements lay typically 10% from the measured ones, and within 25% four times in five, though small ones can be far off."}, "notes": ["The gradients are for atoms at rest. Vzz is the tensor's principal value of largest size. A coupling is the size of eQVzz/h, for the isotope's tabulated quadrupole moment Q (Stone, IAEA, INDC(NDS)-0833, 2021). A site's number counts its element's sites in the structure's order.", "The remaining notes are on the crystal's structure and ground state.", "The gap in r²SCAN is typically 20 to 30% too narrow, by our tests."], "caution": "Some of these results are doubtful; see the notes after them.", "values": {"sites": {"Ba1": {"Vzz_1e21_V_per_m2": 7.18, "asymmetry": 0.09, "isotope": "137Ba", "quadrupole_coupling_size_MHz": 41.0, "highest_NQR_line_MHz": 20.5}, "Ba2": {"Vzz_1e21_V_per_m2": 5.56, "asymmetry": 0.8, "isotope": "137Ba", "quadrupole_coupling_size_MHz": 31.7, "highest_NQR_line_MHz": 17.5}, "Ca1": {"Vzz_1e21_V_per_m2": -1.39, "asymmetry": 0.88, "isotope": "43Ca", "quadrupole_coupling_size_MHz": 1.38, "highest_NQR_line_MHz": 0.271}, "Ca2": {"Vzz_1e21_V_per_m2": 1.48, "asymmetry": 0.87, "isotope": "43Ca", "quadrupole_coupling_size_MHz": 1.46, "highest_NQR_line_MHz": 0.288}, "Mg": {"Vzz_1e21_V_per_m2": 0.57, "asymmetry": 0.0, "Vzz_axis": "along c", "isotope": "25Mg", "quadrupole_coupling_size_MHz": 2.72, "highest_NQR_line_MHz": 0.817}, "C1": {"Vzz_1e21_V_per_m2": 3.08, "asymmetry": 0.0}, "C2": {"Vzz_1e21_V_per_m2": 3.07, "asymmetry": 0.07}, "C3": {"Vzz_1e21_V_per_m2": 3.02, "asymmetry": 0.1}, "C4": {"Vzz_1e21_V_per_m2": 3.05, "asymmetry": 0.05}, "C5": {"Vzz_1e21_V_per_m2": 2.95, "asymmetry": 0.07}, "O1": {"Vzz_1e21_V_per_m2": -11.9, "asymmetry": 1.0, "isotope": "17O", "quadrupole_coupling_size_MHz": 7.36, "highest_NQR_line_MHz": 1.95}, "O2": {"Vzz_1e21_V_per_m2": -12.1, "asymmetry": 0.96, "isotope": "17O", "quadrupole_coupling_size_MHz": 7.46, "highest_NQR_line_MHz": 1.99}, "O3": {"Vzz_1e21_V_per_m2": 11.3, "asymmetry": 0.97, "isotope": "17O", "quadrupole_coupling_size_MHz": 7.01, "highest_NQR_line_MHz": 1.86}, "O4": {"Vzz_1e21_V_per_m2": 11.8, "asymmetry": 0.87, "isotope": "17O", "quadrupole_coupling_size_MHz": 7.28, "highest_NQR_line_MHz": 1.97}, "O5": {"Vzz_1e21_V_per_m2": 12.5, "asymmetry": 0.91, "isotope": "17O", "quadrupole_coupling_size_MHz": 7.76, "highest_NQR_line_MHz": 2.08}, "O6": {"Vzz_1e21_V_per_m2": 11.8, "asymmetry": 0.88, "isotope": "17O", "quadrupole_coupling_size_MHz": 7.28, "highest_NQR_line_MHz": 1.96}, "O7": {"Vzz_1e21_V_per_m2": -11.5, "asymmetry": 0.98, "isotope": "17O", "quadrupole_coupling_size_MHz": 7.09, "highest_NQR_line_MHz": 1.88}, "O8": {"Vzz_1e21_V_per_m2": 11.8, "asymmetry": 0.95, "isotope": "17O", "quadrupole_coupling_size_MHz": 7.31, "highest_NQR_line_MHz": 1.95}, "O9": {"Vzz_1e21_V_per_m2": 12.6, "asymmetry": 0.9, "isotope": "17O", "quadrupole_coupling_size_MHz": 7.78, "highest_NQR_line_MHz": 2.09}, "O10": {"Vzz_1e21_V_per_m2": 11.8, "asymmetry": 0.93, "isotope": "17O", "quadrupole_coupling_size_MHz": 7.28, "highest_NQR_line_MHz": 1.95}, "O11": {"Vzz_1e21_V_per_m2": -12.2, "asymmetry": 0.92, "isotope": "17O", "quadrupole_coupling_size_MHz": 7.56, "highest_NQR_line_MHz": 2.03}, "O12": {"Vzz_1e21_V_per_m2": -11.9, "asymmetry": 0.99, "isotope": "17O", "quadrupole_coupling_size_MHz": 7.37, "highest_NQR_line_MHz": 1.95}, "O13": {"Vzz_1e21_V_per_m2": 11.9, "asymmetry": 0.91, "isotope": "17O", "quadrupole_coupling_size_MHz": 7.39, "highest_NQR_line_MHz": 1.98}}}, "structure": {"cell": {"a": 18.304, "c": 8.646}, "sites": [["Ba", "9b", 0.053, 0.1749, 0], ["Ba", "9b", 0.1812, 0.1267, 0.4033], ["Ca", "9b", -0.0004, 0.579, 0.3449], ["Ca", "9b", 0.0877, 0.3357, 0.393], ["Mg", "3a", 0, 0, 0.6819], ["C", "3a", 0, 0, 0.1645], ["C", "9b", 0.0284, 0.5955, 0.843], ["C", "9b", 0.0515, 0.1807, 0.5534], ["C", "9b", 0.1003, 0.3634, 0.8982], ["C", "9b", 0.1807, 0.1286, 0.8344], ["O", "9b", 0.0028, 0.5188, 0.8794], ["O", "9b", 0.0059, 0.8008, 0.8124], ["O", "9b", 0.0186, 0.7922, 0.1532], ["O", "9b", 0.0214, 0.309, 0.9205], ["O", "9b", 0.0333, 0.103, 0.5381], ["O", "9b", 0.0452, 0.687, 0.153], ["O", "9b", 0.0789, 0.0555, 0.1618], ["O", "9b", 0.0931, 0.5528, 0.1861], ["O", "9b", 0.1046, 0.0675, 0.8184], ["O", "9b", 0.1247, 0.4421, 0.9189], ["O", "9b", 0.1352, 0.4631, 0.2579], ["O", "9b", 0.1529, 0.3391, 0.8652], ["O", "9b", 0.208, 0.4285, 0.5495]], "relaxed_in": "r²SCAN", "starting_structure": "a calculated one from the Materials Project"}, "ground_state": {"method": "r²SCAN", "program": "dft", "energy_above_hull_meV_per_atom": 2, "magnetic_order": "none"}, "notes_on_the_results": {"notes": ["Where the asymmetry is near 1, Vzz's sign and axis say little."]}, "run_times": {"this_property": ["r²SCAN single point with electric field gradients (65 atoms, 54 k-points): 35 s on 16 vCPUs (AMD EPYC)."]}}